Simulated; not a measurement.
{"material": "amorphous Ge₄₆Te₅₄", "nominal_atomic_percent": {"Ge": 46.0, "Te": 54.0}, "how_its_cells_were_made": "A learned potential (a NEP) cooled 6 melts of about 100 atoms (starting temperature 1200 K) at 0.7 to 6.3 K/ps, under 0.3 GPa, and another, PET-MAD, annealed them. VASP, in r²SCAN+rVV10 without spin, then relaxed each glass's atoms and volume at 0 K. The melts were cooled under a load, which was chosen to bring six trial glasses near their measured densities. So fast a quench leaves more disorder than a real glass has, and the composition may really crystallise or unmix.", "remarks": ["Some of these results are doubtful; see the notes after them."], "cells": 5, "density": {"method": "The volume that VASP's r²SCAN+rVV10 gave after the learned potential's quench.", "known_error": "It was about 4% under the measured density in 32 chalcogenide glasses and films.", "g_per_cm3": 5.59}, "thermal_conductivity": {"method": "Calculated by the harmonic theory of Allen and Feldman, in r²SCAN+rVV10 without spin, by our plane-wave PAW DFT code. That relaxed each cell's atoms again at its volume, to 0.003 eV/Å, and found its force constants by perturbation theory, at 300 eV and Γ. They were interpolated to 4×4×4 wavevectors, with the long-ranged forces of the Born charges. Those forces are left out in cells 1, 2, 3 and 4, where the filled and empty levels at that k-point, which may be a defect's, lie within 0.5 eV, and the levels there are smeared by 0.05 eV. A mode's diffusivity sums its couplings to the others by the heat flux, and we gave that sum's delta function a Gaussian's standard deviation of 0.31 to 0.32 meV, which is four spacings of the lower half of the modes. The modes have Bose–Einstein statistics, and the structure is frozen at every temperature. Anharmonicity, the long free paths of sound waves, any electrons' heat and a film's interfaces are left out.", "known_error": "It usually reads low, and it failed its check on changes. For about 35 chalcogenide glasses and films at room temperature, it gave a median of about 0.75 of the measured value, and 0.6 to 1.15 for eight in ten. Most bulk selenides read about 0.7, as did Ge₂Sb₂Te₅, the best-measured film, while one laboratory's films and two Te-rich glasses mostly read high. It followed the changes among bulk Ge–Ga–Se glasses, but among like tellurides it did worse than assuming none. Other temperatures are unchecked, and many such glasses soften or crystallise below 600 K.", "numerical_tests": "In tests on about ten chalcogenide cells, another k-point moved the value at 300 K by up to 4%, and the recommended 500 eV by about 1% at most. Leaving out the Born charges' forces lowered it by 2 to 6%. VASP's force constants, with our own sum, gave 7% more in one cell. Twice the atoms moved GeSe₂'s by −1 ± 3%.", "cautions": ["Some of these results are doubtful; see the notes after them."], "at_300_k_w_per_m_k": 0.179, "its_standard_error_over_the_cells": 0.004, "by_cell_at_300_k_w_per_m_k": {"1": 0.173, "2": 0.182, "3": 0.169, "4": 0.194, "5": 0.179}, "thermal_diffusivity_at_300_k_mm2_per_s": 0.135, "by_temperature_w_per_m_k": {"100 K": 0.166, "150 K": 0.174, "200 K": 0.177, "250 K": 0.179, "300 K": 0.179, "400 K": 0.18, "500 K": 0.181, "600 K": 0.181}, "notes_on_the_results": {"cautions": ["In cell 4, some interpolated modes away from Γ are imaginary, and are left out."]}}, "minimum_thermal_conductivity": {"method": "Cahill and Pohl's formula, for comparison, with the speeds of sound from Voigt's averages of VASP's r²SCAN+rVV10 elastic constants. For those a learned potential proposed how the ions follow a strain.", "known_error": "It reads high. For about 35 chalcogenides, the value at 300 K was a median 1.3 times the measured one, and 1.1 to 2.1 for eight in ten. Such cells' Young's moduli average about 14% under the measured ones, so the speeds are probably a little low.", "longitudinal_and_transverse_speeds_km_per_s": [2.61, 1.41], "at_300_k_w_per_m_k": 0.31, "at_high_temperature_w_per_m_k": 0.31}, "thermodynamics": {"method": "Our harmonic sums over the same r²SCAN+rVV10 modes of our DFT code, at constant volume.", "known_error": "They weren't checked against measurements. They leave out anharmonicity, expansion, the glass transition and the configurational entropy.", "heat_capacity_j_per_g_k": {"100 K": 0.194, "150 K": 0.218, "200 K": 0.229, "250 K": 0.234, "300 K": 0.237, "400 K": 0.24, "500 K": 0.241, "600 K": 0.242}, "vibrational_entropy_at_300_k_j_per_k_and_mole_of_atoms": 46.1, "zero_point_energy_mev_per_atom": 20.3}, "vibrations": {"method": "Our sums over the same harmonic r²SCAN+rVV10 modes and Allen–Feldman diffusivities of our DFT code, with the cells pooled. A participation ratio is 1 where all atoms share a mode's energy equally.", "known_error": "They weren't checked against measurements. In four cells of various glasses, VASP's wavenumbers agreed within about 5 cm⁻¹ (root mean square). So small a cell describes the lowest band poorly, and overstates a localised mode's participation ratio.", "columns": ["per cent of the modes", "their mean diffusivity in mm²/s", "per cent of the conductivity at 300 K", "their mean participation ratio at Γ", "per cent of the infrared intensity at Γ, by the Born charges of cell 5"], "by_wavenumber_per_cm": {"0 to 20": [2.1, 0.61, 9.8, 0.35, 0.7], "20 to 40": [9.4, 0.321, 23.0, 0.47, 3.4], "40 to 60": [14.8, 0.227, 25.4, 0.49, 6.9], "60 to 80": [15.3, 0.168, 19.3, 0.49, 7.1], "80 to 100": [10.2, 0.112, 8.6, 0.37, 11.5], "100 to 120": [6.4, 0.064, 3.1, 0.22, 11.5], "120 to 140": [7.7, 0.058, 3.3, 0.23, 15.4], "140 to 160": [9.8, 0.05, 3.5, 0.23, 18.4], "160 to 180": [9.0, 0.038, 2.4, 0.18, 13.0], "180 to 200": [6.5, 0.021, 1.0, 0.11, 5.1], "200 to 220": [4.5, 0.011, 0.4, 0.07, 4.4], "220 to 240": [3.1, 0.008, 0.2, 0.04, 2.1], "240 to 260": [1.0, 0.001, 0.0, 0.03, 0.4], "260 to 280": [0.1, 0.0, 0.0, 0.02, 0.1]}}, "notes_on_the_results": {"remarks": ["2 of the 6 melts showed Bragg peaks at first, and ended amorphous only when cooled again, faster.", "1 of the 6 melts ended with crystallites or stacked layers, and is left out."]}, "run_times": ["r²SCAN+rVV10 relaxation, perturbation theory and Allen–Feldman sums in our DFT code, 4 runs (100 atoms): 954 to 1,024 s each on 16 vCPUs (AMD EPYC).", "r²SCAN+rVV10 relaxation, perturbation theory with a field and Allen–Feldman sums in our DFT code (100 atoms): 1,213 s on 16 vCPUs (AMD EPYC)."]}